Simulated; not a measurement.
{"material": "K₀.₅Ag₀.₅NbO₃/SrTiO₃ on SrTiO₃(001)", "family": "junctions of perovskite oxides", "design": {"substrate": "SrTiO3", "face": "001", "first": "K0.5Ag0.5NbO3", "second": "SrTiO3"}, "junction": "K₀.₅Ag₀.₅NbO₃/SrTiO₃ on SrTiO₃(001)", "structure": "perovskite", "substrate": "SrTiO₃", "face": "(001)", "method": {"program": "dft", "version": "0.2.0 for most permittivities and relaxations of superlattices", "settings": "PAW at 520 eV. Each layer is relaxed in r²SCAN as a strained bulk crystal. Its band edges are those of a dielectric-dependent hybrid, which is PBE0 with its share of exact exchange set once to the inverse of the layer's electronic permittivity in r²SCAN. r²SCAN adds the shifts from a finer k-mesh and from spin–orbit coupling. The potentials at the atoms of an r²SCAN superlattice line up the two layers, whose middles are held while the interfaces relax, and the barriers are the mean of its two interfaces'."}, "check_against_measurements": {"summary": "The barrier for holes was compared with five measured junctions (Schafranek et al., 2011; Treske et al., 2015; Baniecki et al., 2017; Kim et al., 2019; Hoffmann et al., 2026), which are too few for a verdict. Two of the five are photoemission values that their authors think 0.3 and 0.4 eV too small, and two more junctions were left out since laboratories disagree. Its mean error was 0.58 eV in a value, more than the measured values' mean size of 0.34 eV, and 0.43 eV in a change between two junctions, which beats predicting no change (0.73 eV) only through one of the five. Two barriers calculated as 1.1 eV were measured as 0.16 and 0.30 eV, and one calculated as −0.54 eV as 0.15 eV. HSE06, which hadn't been chosen beforehand, did better on the same five, with 0.37 eV in a value and 0.16 eV in a change. The barrier for electrons did worse than predicting no change, with a mean error of 1.2 eV on six junctions, whose values were derived from valence offsets and gaps, or from tunnelling fits that their authors call underestimates (Kim et al., 2017 and 2019; Cho et al., 2021). Alloys and the gaps are unchecked.", "properties": {"barrier for holes": {"bar": "missed, with too few cases, an error in a change of 0.43 eV, against a bar of 0.35 and 0.73 for predicting no change, and an error in a value of 0.58 eV, against a bar of 0.17", "least_change_taken_as_resolved": "0.75 eV"}}, "failed": {"barrier for electrons": "an error in a change of 0.83 eV, against a bar of 0.13 and 0.27 for predicting no change"}}, "warnings": "An alloy is one small ordered cell, the interfaces are undoped, and the atoms don't vibrate. Whether a layer could be grown, or would relax its strain, separate or take another structure, is untested. Each bulk layer keeps a centre of inversion, so a ferroelectric is calculated unpolarised. The superlattice's free planes can polarise. In five junctions with a titanate, barring their moves in the plane changed the r²SCAN line-up by up to 0.05 eV. Relaxed in the DFT code's r²SCAN, eleven alloys' lattice constants lay from 0.1% below to 0.8% above the interpolated ones, so an alloy's strains can be out by that much. Two B cations in equal amounts are in rock-salt order, whose gap may be far from a random alloy's. The layers share an AO plane at one interface and a BO₂ plane at the other, and the barriers are the mean of the two. Those planes leave no charge even where the cations' valences differ, so any electron gas is left out.", "definitions": "The barrier for electrons is the second layer's conduction edge less the first's, and that for holes is the first's valence edge less the second's. Of the four methods, the last is the result, and the only one that the check against measurements speaks of. The substrate only sets the lattice in the plane. Strain is positive under tension, against a lattice that in an alloy is interpolated linearly between calculated ones.", "barriers_from_the_first_layer_into_the_second_eV": {"r²SCAN": {"electrons": 0.435, "holes": 0.181}, "HSE06": {"electrons": 0.634, "holes": 0.068}, "dielectric-dependent hybrid": {"electrons": 0.611, "holes": 0.215}, "that hybrid with spin–orbit coupling": {"electrons": 0.602, "holes": 0.256}}, "calculated_alignment": "straddling (type I)", "layers": [{"material": "K₀.₅Ag₀.₅NbO₃", "is_an_ordered_model_of_an_alloy": true, "strains_along_the_cell_vectors_in_the_plane_percent": [-1.41, -1.41], "principal_strains_in_the_plane_percent": [-1.41, -1.41], "strain_along_the_growth_percent": 0.94, "mean_bonds_A": {"Nb–O": 1.982}, "mean_B_O_B_angles_degrees": {"in the plane": 165.8, "across the plane": 168.6}, "electronic_permittivity_r2scan": 6.3, "share_of_exact_exchange": 0.159, "orbitals_of_the_edges_r2scan": {"valence": {"O 2p": 0.47, "Ag 4d": 0.529}, "conduction": {"Nb 4d": 1.0}}, "gap_eV": {"r²SCAN": 1.689, "HSE06": 2.682, "dielectric-dependent hybrid": 2.632, "that hybrid with spin–orbit coupling": 2.588}, "structure_before_relaxing_A": {"symbols": ["O", "O", "O", "O", "O", "O", "O", "O", "O", "O", "O", "O", "Nb", "Nb", "Nb", "Nb", "K", "Ag", "K", "Ag"], "cell": [[5.524, 0.0, 0.0], [0.0, 5.524, 0.0], [0.0, 0.0, 7.991801]], "positions": [[1.2429, 1.5191, -0.199791], [4.0049, 1.2429, 0.199791], [1.5191, 4.2811, -0.199791], [4.2811, 4.0049, 0.199791], [0.276206, 0.0, 1.99795], [2.485794, 2.762, 1.99795], [1.2429, 1.5191, 4.195691], [4.0049, 1.2429, 3.796109], [1.5191, 4.2811, 4.195691], [4.2811, 4.0049, 3.796109], [-0.276206, 0.0, 5.99385], [3.038206, 2.762, 5.99385], [0.0, 0.0, 0.0], [2.762, 2.762, 0.0], [0.0, 0.0, 3.9959], [2.762, 2.762, 3.9959], [2.762, 0.0, 1.99795], [0.0, 2.762, 1.99795], [2.762, 0.0, 5.99385], [0.0, 2.762, 5.99385]]}, "structure_after_relaxing_A": {"symbols": ["O", "O", "O", "O", "O", "O", "O", "O", "O", "O", "O", "O", "Nb", "Nb", "Nb", "Nb", "K", "Ag", "K", "Ag"], "cell": [[5.524, 0.0, 0.0], [0.0, 5.524, 0.0], [0.0, 0.0, 7.998595]], "positions": [[1.240899, 1.521101, 7.789851], [4.001906, 1.239904, -8e-06], [1.522094, 4.284096, 7.998603], [4.283101, 4.002899, 0.208744], [0.102548, 0.170794, 1.999649], [2.591275, 2.6594, 1.999649], [1.240899, 1.521101, 4.208041], [4.001906, 1.239904, 3.999306], [1.522094, 4.284096, 3.999289], [4.283101, 4.002899, 3.790554], [5.421452, -0.170794, 5.998946], [2.932725, 2.8646, 5.998946], [-0.0, -0.0, 0.0], [2.762, 2.762, 0.0], [-0.0, -0.0, 3.999297], [2.762, 2.762, 3.999297], [2.789783, -0.027762, 1.999649], [0.019536, 2.742438, 1.999649], [2.734217, 0.027762, 5.998946], [-0.019536, 2.781562, 5.998946]]}}, {"material": "SrTiO₃", "is_an_ordered_model_of_an_alloy": false, "strains_along_the_cell_vectors_in_the_plane_percent": [0.0, 0.0], "principal_strains_in_the_plane_percent": [0.0, 0.0], "strain_along_the_growth_percent": -0.07, "mean_bonds_A": {"Ti–O": 1.955}, "mean_B_O_B_angles_degrees": {"in the plane": 174.8, "across the plane": 172.7}, "electronic_permittivity_r2scan": 5.65, "share_of_exact_exchange": 0.177, "orbitals_of_the_edges_r2scan": {"valence": {"O 2p": 0.995, "Ti 3d": 0.005}, "conduction": {"Ti 3d": 1.0}}, "gap_eV": {"r²SCAN": 2.306, "HSE06": 3.384, "dielectric-dependent hybrid": 3.457, "that hybrid with spin–orbit coupling": 3.447}, "structure_before_relaxing_A": {"symbols": ["O", "O", "O", "O", "O", "O", "O", "O", "O", "O", "O", "O", "Ti", "Ti", "Ti", "Ti", "Sr", "Sr", "Sr", "Sr"], "cell": [[5.524, 0.0, 0.0], [0.0, 5.524, 0.0], [0.0, 0.0, 7.812]], "positions": [[1.2429, 1.5191, -0.195303], [4.0049, 1.2429, 0.195303], [1.5191, 4.2811, -0.195303], [4.2811, 4.0049, 0.195303], [0.276196, 0.0, 1.953], [2.485804, 2.762, 1.953], [1.2429, 1.5191, 4.101303], [4.0049, 1.2429, 3.710697], [1.5191, 4.2811, 4.101303], [4.2811, 4.0049, 3.710697], [-0.276196, 0.0, 5.859], [3.038196, 2.762, 5.859], [0.0, 0.0, 0.0], [2.762, 2.762, 0.0], [0.0, 0.0, 3.906], [2.762, 2.762, 3.906], [2.762, 0.0, 1.953], [0.0, 2.762, 1.953], [2.762, 0.0, 5.859], [0.0, 2.762, 5.859]]}, "structure_after_relaxing_A": {"symbols": ["O", "O", "O", "O", "O", "O", "O", "O", "O", "O", "O", "O", "Ti", "Ti", "Ti", "Ti", "Sr", "Sr", "Sr", "Sr"], "cell": [[5.524, 0.0, 0.0], [0.0, 5.524, 0.0], [0.0, 0.0, 7.806598]], "positions": [[1.380011, 1.382032, 7.718395], [4.142011, 1.379968, 0.088204], [1.381989, 4.144032, 7.718395], [4.143989, 4.141968, 0.088204], [0.123908, 0.000296, 1.95165], [2.638092, 2.762296, 1.95165], [1.380011, 1.382032, 3.991503], [4.142011, 1.379968, 3.815095], [1.381989, 4.144032, 3.991503], [4.143989, 4.141968, 3.815095], [5.400092, -0.000296, 5.854949], [2.885908, 2.761704, 5.854949], [0.0, -0.0, -0.0], [2.762, 2.762, -0.0], [0.0, -0.0, 3.903299], [2.762, 2.762, 3.903299], [2.764419, -0.000317, 1.95165], [-0.002419, 2.761683, 1.95165], [2.759581, 0.000317, 5.854949], [0.002419, 2.762317, 5.854949]]}}], "superlattice": {"thicknesses_A": {"K₀.₅Ag₀.₅NbO₃": 22.0, "SrTiO₃": 25.4}, "atoms_held": [1, 3, 6, 8, 11, 14, 17, 20, 23, 26, 29, 31, 34, 36, 39, 42, 45, 48, 51, 53, 56, 59, 63, 66, 70, 73, 76, 79, 82, 85, 89, 92, 95, 98, 102, 105, 108, 111, 115, 118], "structure_before_relaxing_A": {"symbols": ["O", "O", "O", "O", "O", "O", "O", "O", "O", "O", "O", "O", "O", "O", "O", "O", "O", "O", "O", "O", "O", "O", "O", "O", "O", "O", "O", "O", "O", "O", "O", "O", "O", "Nb", "Nb", "Nb", "Nb", "Nb", "Nb", "Nb", "Nb", "Nb", "Nb", "Nb", "K", "K", "K", "Ag", "Ag", "Ag", "K", "K", "Ag", "Ag", "Ag", "O", "O", "O", "O", "O", "O", "O", "O", "O", "O", "O", "O", "O", "O", "O", "O", "O", "O", "O", "O", "O", "O", "O", "O", "O", "O", "O", "O", "O", "O", "O", "O", "O", "O", "O", "O", "O", "O", "O", "Ti", "Ti", "Ti", "Ti", "Ti", "Ti", "Ti", "Ti", "Ti", "Ti", "Ti", "Ti", "Ti", "Sr", "Sr", "Sr", "Sr", "Sr", "Sr", "Sr", "Sr", "Sr", "Sr", "Sr", "Sr", "Sr"], "cell": [[5.524, 0.0, 0.0], [0.0, 5.524, 0.0], [0.0, 0.0, 47.36758]], "positions": [[1.240899, 1.521101, 47.158836], [1.240899, 1.521101, 7.789851], [1.240899, 1.521101, 15.788446], [4.001906, 1.239904, 7.998587], [4.001906, 1.239904, 15.997182], [1.522094, 4.284096, 8e-06], [1.522094, 4.284096, 7.998603], [1.522094, 4.284096, 15.997198], [4.283101, 4.002899, 8.207339], [4.283101, 4.002899, 16.205934], [0.102548, 0.170794, 1.999649], [0.102548, 0.170794, 9.998244], [0.102548, 0.170794, 17.996839], [2.591275, 2.6594, 1.999649], [2.591275, 2.6594, 9.998244], [2.591275, 2.6594, 17.996839], [1.240899, 1.521101, 4.208041], [1.240899, 1.521101, 12.206636], [1.240899, 1.521101, 20.205231], [4.001906, 1.239904, 3.999306], [4.001906, 1.239904, 11.997901], [4.001906, 1.239904, 19.996496], [1.522094, 4.284096, 3.999289], [1.522094, 4.284096, 11.997884], [1.522094, 4.284096, 19.996479], [4.283101, 4.002899, 3.790554], [4.283101, 4.002899, 11.789149], [4.283101, 4.002899, 19.787744], [5.421452, 5.353206, 5.998946], [5.421452, 5.353206, 13.997541], [2.932725, 2.8646, 5.998946], [2.932725, 2.8646, 13.997541], [2.932725, 2.8646, 21.996136], [-0.0, 0.0, 0.0], [-0.0, 0.0, 7.998595], [-0.0, 0.0, 15.99719], [2.762, 2.762, 7.998595], [2.762, 2.762, 15.99719], [-0.0, 0.0, 3.999297], [-0.0, 0.0, 11.997892], [-0.0, 0.0, 19.996487], [2.762, 2.762, 3.999297], [2.762, 2.762, 11.997892], [2.762, 2.762, 19.996487], [2.789783, 5.496238, 1.999649], [2.789783, 5.496238, 9.998244], [2.789783, 5.496238, 17.996839], [0.019536, 2.742438, 1.999649], [0.019536, 2.742438, 9.998244], [0.019536, 2.742438, 17.996839], [2.734217, 0.027762, 5.998946], [2.734217, 0.027762, 13.997541], [5.504464, 2.781562, 5.998946], [5.504464, 2.781562, 13.997541], [5.504464, 2.781562, 21.996136], [1.380011, 1.382032, 23.859582], [1.380011, 1.382032, 31.66618], [1.380011, 1.382032, 39.472778], [4.142011, 1.379968, 24.035989], [4.142011, 1.379968, 31.842587], [4.142011, 1.379968, 39.649185], [4.142011, 1.379968, 0.088204], [1.381989, 4.144032, 23.859582], [1.381989, 4.144032, 31.66618], [1.381989, 4.144032, 39.472778], [4.143989, 4.141968, 24.035989], [4.143989, 4.141968, 31.842587], [4.143989, 4.141968, 39.649185], [4.143989, 4.141968, 0.088204], [0.123908, 0.000296, 25.899435], [0.123908, 0.000296, 33.706033], [0.123908, 0.000296, 41.512631], [2.638092, 2.762296, 25.899435], [2.638092, 2.762296, 33.706033], [2.638092, 2.762296, 41.512631], [1.380011, 1.382032, 27.939288], [1.380011, 1.382032, 35.745886], [1.380011, 1.382032, 43.552484], [4.142011, 1.379968, 27.76288], [4.142011, 1.379968, 35.569478], [4.142011, 1.379968, 43.376076], [1.381989, 4.144032, 27.939288], [1.381989, 4.144032, 35.745886], [1.381989, 4.144032, 43.552484], [4.143989, 4.141968, 27.76288], [4.143989, 4.141968, 35.569478], [4.143989, 4.141968, 43.376076], [5.400092, 5.523704, 21.996136], [5.400092, 5.523704, 29.802734], [5.400092, 5.523704, 37.609332], [5.400092, 5.523704, 45.41593], [2.885908, 2.761704, 29.802734], [2.885908, 2.761704, 37.609332], [2.885908, 2.761704, 45.41593], [0.0, 0.0, 23.947785], [0.0, 0.0, 31.754383], [0.0, 0.0, 39.560981], [2.762, 2.762, 23.947785], [2.762, 2.762, 31.754383], [2.762, 2.762, 39.560981], [2.762, 2.762, -0.0], [0.0, 0.0, 27.851084], [0.0, 0.0, 35.657682], [0.0, 0.0, 43.46428], [2.762, 2.762, 27.851084], [2.762, 2.762, 35.657682], [2.762, 2.762, 43.46428], [2.764419, 5.523683, 25.899435], [2.764419, 5.523683, 33.706033], [2.764419, 5.523683, 41.512631], [5.521581, 2.761683, 25.899435], [5.521581, 2.761683, 33.706033], [5.521581, 2.761683, 41.512631], [2.759581, 0.000317, 21.996136], [2.759581, 0.000317, 29.802734], [2.759581, 0.000317, 37.609332], [2.759581, 0.000317, 45.41593], [0.002419, 2.762317, 29.802734], [0.002419, 2.762317, 37.609332], [0.002419, 2.762317, 45.41593]]}, "structure_after_relaxing_A": {"symbols": ["O", "O", "O", "O", "O", "O", "O", "O", "O", "O", "O", "O", "O", "O", "O", "O", "O", "O", "O", "O", "O", "O", "O", "O", "O", "O", "O", "O", "O", "O", "O", "O", "O", "Nb", "Nb", "Nb", "Nb", "Nb", "Nb", "Nb", "Nb", "Nb", "Nb", "Nb", "K", "K", "K", "Ag", "Ag", "Ag", "K", "K", "Ag", "Ag", "Ag", "O", "O", "O", "O", "O", "O", "O", "O", "O", "O", "O", "O", "O", "O", "O", "O", "O", "O", "O", "O", "O", "O", "O", "O", "O", "O", "O", "O", "O", "O", "O", "O", "O", "O", "O", "O", "O", "O", "O", "Ti", "Ti", "Ti", "Ti", "Ti", "Ti", "Ti", "Ti", "Ti", "Ti", "Ti", "Ti", "Ti", "Sr", "Sr", "Sr", "Sr", "Sr", "Sr", "Sr", "Sr", "Sr", "Sr", "Sr", "Sr", "Sr"], "cell": [[5.524, 0.0, 0.0], [0.0, 5.524, 0.0], [0.0, 0.0, 47.36758]], "positions": [[1.368795, 1.417167, 47.151805], [1.240899, 1.521101, 7.789851], [1.204215, 1.547161, 15.769592], [4.001906, 1.239904, 7.998587], [3.96278, 1.222083, 16.005511], [1.486639, 4.197442, -0.109738], [1.522094, 4.284096, 7.998603], [1.491155, 4.278376, 16.003387], [4.283101, 4.002899, 8.207339], [4.253072, 4.019615, 16.208702], [0.101733, 0.166507, 2.009127], [0.102548, 0.170794, 9.998244], [0.113293, 0.194517, 17.998388], [2.582523, 2.674793, 1.996728], [2.591275, 2.6594, 9.998244], [2.5651, 2.65539, 18.001438], [1.188408, 1.558938, 4.213688], [1.240899, 1.521101, 12.206636], [1.249318, 1.522107, 20.252952], [3.953422, 1.204881, 3.98025], [4.001906, 1.239904, 11.997901], [3.952416, 1.143496, 20.049925], [1.50772, 4.299332, 3.992743], [1.522094, 4.284096, 11.997884], [1.648171, 4.370838, 20.06894], [4.274889, 4.004915, 3.78767], [4.283101, 4.002899, 11.789149], [4.385398, 3.904926, 19.733979], [5.414552, 5.350263, 6.001897], [5.421452, 5.353206, 13.997541], [2.923058, 2.860477, 5.998261], [2.932725, 2.8646, 13.997541], [2.965719, 2.878837, 21.955793], [-0.016464, -0.004375, 0.078801], [0.0, 0.0, 7.998595], [0.075897, 0.015794, 15.994264], [2.762, 2.762, 7.998595], [2.843933, 2.752585, 16.007764], [0.082124, 0.016156, 4.048018], [0.0, 0.0, 11.997892], [-0.065341, -0.052453, 20.000021], [2.8536, 2.750831, 3.955131], [2.762, 2.762, 11.997892], [2.693394, 2.75045, 20.018185], [2.796742, 5.486924, 1.95078], [2.789783, 5.496238, 9.998244], [2.79761, 5.483025, 17.990618], [0.042501, 2.771749, 1.947067], [0.019536, 2.742438, 9.998244], [0.037444, 2.716253, 17.987005], [2.749795, 0.023429, 6.003773], [2.734217, 0.027762, 13.997541], [5.513594, 2.79013, 6.00779], [5.504464, 2.781562, 13.997541], [5.497724, 2.750091, 22.158306], [1.336996, 1.416044, 23.799506], [1.380011, 1.382032, 31.66618], [1.374441, 1.385488, 39.45514], [4.074554, 1.329963, 24.013867], [4.142011, 1.379968, 31.842587], [4.138463, 1.373495, 39.631384], [4.085242, 1.305175, -0.071743], [1.423071, 4.200331, 23.958178], [1.381989, 4.144032, 31.66618], [1.386383, 4.149556, 39.486627], [4.132531, 4.146295, 24.137958], [4.143989, 4.141968, 31.842587], [4.150143, 4.137927, 39.659075], [4.258542, 4.019393, 0.122925], [0.123221, 0.071462, 25.896216], [0.123908, 0.000296, 33.706033], [0.121248, 0.04027, 41.508404], [2.632063, 2.691519, 25.896447], [2.638092, 2.762296, 33.706033], [2.642013, 2.719548, 41.506392], [1.396253, 1.367686, 27.972328], [1.380011, 1.382032, 35.745886], [1.395322, 1.362155, 43.58261], [4.158122, 1.395015, 27.792771], [4.142011, 1.379968, 35.569478], [4.160575, 1.396911, 43.41315], [1.371168, 4.131493, 27.90751], [1.381989, 4.144032, 35.745886], [1.359765, 4.123433, 43.495765], [4.13388, 4.153893, 27.732145], [4.143989, 4.141968, 35.569478], [4.123076, 4.162044, 43.327556], [5.387921, 5.344904, 21.955103], [5.399902, 5.503635, 29.800696], [5.400092, 5.523704, 37.609332], [5.40705, 5.434445, 45.404098], [2.885863, 2.783545, 29.800735], [2.885908, 2.761704, 37.609332], [2.888862, 2.841655, 45.409101], [-0.003491, -0.005046, 23.961062], [0.0, 0.0, 31.754383], [-0.001178, 0.005041, 39.552273], [2.77, 2.776479, 23.965251], [2.762, 2.762, 31.754383], [2.761644, 2.758861, 39.569017], [2.72547, 2.747615, 0.046077], [-0.005953, 0.002851, 27.852181], [0.0, 0.0, 35.657682], [0.001452, -0.003822, 43.442015], [2.757578, 2.754899, 27.854311], [2.762, 2.762, 35.657682], [2.763094, 2.767439, 43.481411], [2.75847, 5.525877, 25.916389], [2.764419, 5.523683, 33.706033], [2.763194, 5.526552, 41.502021], [5.523322, 2.758057, 25.870962], [5.521581, 2.761683, 33.706033], [5.523124, 2.762893, 41.50637], [2.728413, 0.023795, 22.118936], [2.758722, -0.004782, 29.804888], [2.759581, 0.000317, 37.609332], [2.75756, -0.000794, 45.370413], [0.001184, 2.762445, 29.79848], [0.002419, 2.762317, 37.609332], [-0.012281, 2.763976, 45.393179]]}}, "run_times": ["r²SCAN relaxation of a strained layer in the DFT code, 2 runs (20 atoms): 23 to 39 s each on 16 vCPUs (AMD EPYC).", "r²SCAN bands and permittivity of a strained layer in the DFT code (20 atoms): 45 s on 16 vCPUs (AMD EPYC).", "r²SCAN, HSE06, dielectric-dependent hybrid and spin–orbit levels of a strained layer in the DFT code, 2 runs (20 atoms): 81 to 90 s each on 16 vCPUs (AMD EPYC).", "r²SCAN relaxation of a strained layer in the DFT code, 2 runs (20 atoms): 23 to 38 s each on 16 vCPUs (AMD EPYC).", "r²SCAN bands and permittivity of a strained layer in the DFT code (20 atoms): 263 s on 16 vCPUs (AMD EPYC).", "r²SCAN relaxation of the superlattice (120 atoms): 372 s on 16 vCPUs (Intel Xeon)."]}